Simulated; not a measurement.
{"series": "dmap* + CH3CH2OH* → Hdmap* + CH3CH2O* (Hdmap is 1-dimethylamino-2-propanol, C5H13NO) (dmap is 1-dimethylamino-2-propoxide, C5H12NO), on the clean faces of conductors", "what_changes": "the face", "about": "These values are gathered from the members' own records, and the series may have further members that aren't given here. A pair of members is compared in the methods that have both. The methods disagree on it if two put it in opposite orders, each by more than any stated margin, and it's otherwise too close to tell if one is within that margin. Signs are counted likewise. A percentage is null where the mean size is within the margin. Agreement between methods doesn't show that they're right.", "quantities": [{"quantity": "the reaction's energy, in eV", "methods_and_checks": ["Plane-wave PAW DFT. rev-vdW-DF2 made the structures and vibrations, from starts that learned potentials proposed, and r²SCAN+rVV10, optB88-vdW and RPBE are single points on those structures. optB88-vdW is close kin to rev-vdW-DF2, so their agreement shows little, and RPBE has no dispersion, so it binds large fragments too weakly. A star marks what is adsorbed. Each fragment is alone in its cell on a clean face, where a film that grows is crowded and rough. Energies are electronic, with no zero-point energy unless they say so. Against 9 binding energies of H, O and small molecules on Ru, Rh and Ir, derived from measurements, the mean absolute error was 0.33 eV (29% of the mean size) in rev-vdW-DF2, 0.49 (43%) in r²SCAN+rVV10, 0.33 (29%) in optB88-vdW and 0.29 (25%) in RPBE. In rev-vdW-DF2, all of them were too strong. RPBE's error is mostly that of NH₃ and two alkanes, which it binds too weakly or not at all. In rev-vdW-DF2, 7 differences between them of over 0.2 eV (0.61 on average) were 25% off, and 100% had the right sign. So rev-vdW-DF2 missed our pass mark (0.2 eV and 25%, with differences under 50% off and 85% right in sign). Trends between faces are barely tested. No measured case had a halogen, a precursor or a large ligand, or was on Mo or a compound."], "members": [{"member": "Cu(111)", "rev-vdW-DF2": 0.2, "r²SCAN+rVV10": 0.29, "optB88-vdW": 0.19, "RPBE": 0.08}, {"member": "Ni(111)", "rev-vdW-DF2": 0.21, "r²SCAN+rVV10": 0.37, "optB88-vdW": 0.21, "RPBE": 0.08}], "agreement": {"margin": 0.05, "all methods but RPBE": {"on_each_member's_sign": {"agree": 2, "disagree": 0}, "on_each_pair's_order": {"agree": 0, "disagree": 0, "too_close_to_tell": 1}}, "all methods": {"on_each_member's_sign": {"agree": 2, "disagree": 0}, "on_each_pair's_order": {"agree": 0, "disagree": 0, "too_close_to_tell": 1}}, "r²SCAN+rVV10 against rev-vdW-DF2": {"on_each_member's_sign": {"agree": 2, "disagree": 0}, "on_each_pair's_order": {"agree": 0, "disagree": 0, "too_close_to_tell": 1}, "mean_difference": 0.125, "mean_absolute_difference_as_percent_of_the_mean_size": 61.0, "mean_absolute_difference_in_changes_between_members_as_percent_of_their_mean_size": null}, "optB88-vdW against rev-vdW-DF2": {"on_each_member's_sign": {"agree": 2, "disagree": 0}, "on_each_pair's_order": {"agree": 0, "disagree": 0, "too_close_to_tell": 1}, "mean_difference": -0.005, "mean_absolute_difference_as_percent_of_the_mean_size": 2.4, "mean_absolute_difference_in_changes_between_members_as_percent_of_their_mean_size": null}, "RPBE against rev-vdW-DF2": {"on_each_member's_sign": {"agree": 2, "disagree": 0}, "on_each_pair's_order": {"agree": 0, "disagree": 0, "too_close_to_tell": 1}, "mean_difference": -0.125, "mean_absolute_difference_as_percent_of_the_mean_size": 61.0, "mean_absolute_difference_in_changes_between_members_as_percent_of_their_mean_size": null}}}, {"quantity": "the barrier, as the rise from the reactants to the highest of them, the top and the products, in eV", "methods_and_checks": ["Plane-wave PAW DFT. rev-vdW-DF2 made the structures and vibrations, from starts that learned potentials proposed, and r²SCAN+rVV10, optB88-vdW and RPBE are single points on those structures. optB88-vdW is close kin to rev-vdW-DF2, so their agreement shows little, and RPBE has no dispersion, so it binds large fragments too weakly. A star marks what is adsorbed. Each fragment is alone in its cell on a clean face, where a film that grows is crowded and rough. Energies are electronic, with no zero-point energy unless they say so. Against 15 barriers of small molecules on Ru, Rh, Ir and NiAl, derived from measurements (three are those of functionals that match molecular beams, one of them RPBE), the mean absolute error was 0.41 eV (46% of the mean size) in rev-vdW-DF2, 0.50 (55%) in r²SCAN+rVV10, 0.35 (39%) in optB88-vdW and 0.16 (18%) in RPBE. On average rev-vdW-DF2 put the 7 from the gas 0.56 eV (77%) too low, the 5 splittings on the surface 0.29 eV (31%) too low and the 3 recombinations 0.28 eV (22%) too high. In rev-vdW-DF2, 29 differences between them of over 0.2 eV (0.87 on average) were 58% off, and 86% had the right sign. So rev-vdW-DF2 missed our pass mark (0.2 eV and 25%, with differences under 50% off and 85% right in sign). RPBE met it. Trends between faces are barely tested. No measured case had a halogen, a precursor or a large ligand, or was on Mo or a silicide."], "members": [{"member": "Cu(111)", "rev-vdW-DF2": 0.2, "r²SCAN+rVV10": 0.32, "optB88-vdW": 0.19, "RPBE": 0.2}, {"member": "Ni(111)", "note": "On a rigid slab the saddle has no imaginary mode, so its lowest one is left out of the rates.", "rev-vdW-DF2": 0.4, "r²SCAN+rVV10": 0.42, "optB88-vdW": 0.39, "RPBE": 0.51}], "agreement": {"margin": 0.05, "all methods but RPBE": {"on_each_member's_sign": {"agree": 2, "disagree": 0}, "on_each_pair's_order": {"agree": 1, "disagree": 0}}, "all methods": {"on_each_member's_sign": {"agree": 2, "disagree": 0}, "on_each_pair's_order": {"agree": 1, "disagree": 0}}, "r²SCAN+rVV10 against rev-vdW-DF2": {"on_each_member's_sign": {"agree": 2, "disagree": 0}, "on_each_pair's_order": {"agree": 1, "disagree": 0}, "mean_difference": 0.07, "mean_absolute_difference_as_percent_of_the_mean_size": 23.3, "mean_absolute_difference_in_changes_between_members_as_percent_of_their_mean_size": 50.0}, "optB88-vdW against rev-vdW-DF2": {"on_each_member's_sign": {"agree": 2, "disagree": 0}, "on_each_pair's_order": {"agree": 1, "disagree": 0}, "mean_difference": -0.01, "mean_absolute_difference_as_percent_of_the_mean_size": 3.3, "mean_absolute_difference_in_changes_between_members_as_percent_of_their_mean_size": 0.0}, "RPBE against rev-vdW-DF2": {"on_each_member's_sign": {"agree": 2, "disagree": 0}, "on_each_pair's_order": {"agree": 1, "disagree": 0}, "mean_difference": 0.055, "mean_absolute_difference_as_percent_of_the_mean_size": 18.3, "mean_absolute_difference_in_changes_between_members_as_percent_of_their_mean_size": 55.0}}}]}